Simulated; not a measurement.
{"formula": "SrPuO4", "space_group": "C2/m", "property": "lattice thermal conductivity", "of": {"temperature_K": 600}, "method": {"name": "the phonons' Boltzmann equation by relaxation times, with three-phonon and isotope scattering but none by spins, and wave-like tunnelling between branches, on forces from r²SCAN", "program": "The DFT code and phono3py 4.13, with our own scripts for the force constants", "known_error": "In our tests near 300 K, some in PBEsol, crystals that were too anharmonic for this method or had imaginary modes came out at 0.3 to 4 times the measured value."}, "notes": ["The crystal is taken as perfectly ordered, and any mixing of its elements on one kind of site, as in a solid solution, would usually lower the conductivity, and greatly if their masses differ widely.", "The forces are those of the ferromagnetic state that was calculated, at 0 K. Heat that the spins carry is left out, and so is their scattering of phonons. That scattering would lower the lattice's part, above all where the spins are disordered. In our test at 300 K, MnF₂, MnO and MnTe, and NiO and Fe₂O₃ with a U, came out at 0.7 to 1.4 times their measured conductivities, but Cr₂O₃ at 3.4 times.", "An element's sites are numbered in the order in which the structure lists them.", "Pu is taken as one isotope, and the defects that radioactive decay leaves in a real crystal, which lower its conductivity, are left out.", "Wavevectors q are in the reciprocal axes of the conventional cell.", "The vibrations are calculated without spin–orbit coupling, which can shift them with such heavy atoms.", "We haven't tested the vibrations of any compound of Np, Pu, Am or Cm against measurement.", "The remaining notes are on the crystal's structure and ground state.", "A partly filled 5f shell has several states in r²SCAN, and a calculation can end in one that is up to 0.1 eV per atom above the lowest, with another gap and another ranking of the magnetic orders. An order of the 5f electrons can distort a crystal far more here than it really does: in our tests it strained a cubic one by 3.5%.", "r²SCAN puts the filled 5f levels of plutonium too high and the empty ones too low, so the real gap may be much wider than r²SCAN's, as it was by 1.5 to 2 eV in our tests of three dioxides.", "r²SCAN can choose the wrong magnetic order, or give one to a crystal that really has none."], "caution": "Some of these results are doubtful; see the notes after them.", "values": {"conductivity_W_per_m_K": null}, "structure": {"cell": {"a": 7.053, "b": 3.824, "c": 6.489, "beta": 111.03}, "sites": [["Sr", "2a", 0, 0, 0], ["Pu", "2d", 0, 0.5, 0.5], ["O", "4i", 0.1384, 0, 0.4263], ["O", "4i", 0.3852, 0, 0.1794]], "relaxed_in": "r²SCAN", "starting_structure": "a calculated one from the Materials Project"}, "ground_state": {"method": "r²SCAN", "program": "dft", "energy_above_hull_meV_per_atom": 68, "magnetic_order": "ferromagnetic", "kind_of_order_is_decided_in_this_method": false}, "notes_on_the_results": {"notes": ["The conductivity isn't settled, since the fitted force constants give imaginary phonons, among them one of 19i cm⁻¹ at q = (1, 0, 1/2) (in the Brillouin zone of C2/m), moving the atoms mostly along b, with 70% of its kinetic energy on O (55% on O1 and 15% on O2) and 30% on Sr, so the crystal may be unstable at 0 K in this method, though the error from the fit or the k-points can be as large in a soft mode.", "With the imaginary modes simply left out, phono3py gives 3.5 W/(m K) at 600 K, as a mean over directions, with principal values from 3.2 to 4.0. That is by relaxation times and tunnelling, and without four-phonon scattering. It may be far off, and counts as no value. In our test in DFT, five real crystals with modes of up to 110i cm⁻¹ came out at 0.3 to 1.9 times their measured conductivities.", "A separate calculation of its harmonic spectrum, by frozen waves, found no imaginary mode at its own wavevectors.", "The remaining notes are on the crystal's structure and ground state.", "The crystal's relaxation began in space group R-3m with 6 atoms in the primitive cell, and didn't keep that symmetry.", "The crystal lies 68 meV per atom above another structure of this formula, one built by analogy with a form of BaNpO₄, in space group Pbcm.", "The ground state's moments on plutonium are the spins alone, without the orbital moments that spin–orbit coupling brings. The real moments on plutonium, and their order, may be quite different, or they may vanish.", "The magnetic order is undecided, since the lowest states are too close to rank with confidence."]}, "run_times": {"this_property": ["Drawing of randomly displaced supercells: 2 s on 4 vCPUs (AMD EPYC).", "r²SCAN single point, 248 runs (spin-polarised): from 47 s (24 atoms, 48 k-points) to 8.2 min (30 atoms, 56 k-points) on 16 vCPUs (AMD EPYC), summing to 8.0 h.", "PBEsol+U single point, 4 runs (6 atoms, spin-polarised): from 6 s (64 k-points, light settings) to 10 s (108 k-points) on 4 vCPUs (AMD EPYC), summing to 31 s.", "PBEsol+U search for the lowest filling of the orbitals, 2 runs (6 atoms, 30 k-points, spin-polarised, light settings): 4 to 14 s each on 4 vCPUs (AMD EPYC).", "PBEsol+U relaxation, 3 runs (6 atoms, spin-polarised): from 53 s (500 k-points, 7 steps) to 2.6 min (1,183 k-points, 9 steps) on 16 vCPUs (AMD EPYC), summing to 4.5 min.", "PBEsol+U single point with band energies, 3 runs (6 atoms, 1,183 k-points, spin-polarised): from 13 s (bands at 15 k-points) to 32 s (bands at 727 k-points) on 16 vCPUs (AMD EPYC), summing to 71 s.", "phono3py, harmonic phonons, after a fit of force constants to given forces (6 atoms, 1,890 q-points): 43 s on 16 vCPUs (AMD EPYC).", "phono3py, phonon Boltzmann transport by relaxation times with three-phonon scattering, after a fit of force constants to given forces (6 atoms, 1,890 q-points): 3.8 min on 16 vCPUs (AMD EPYC).", "Together these used 131 vCPU-hours."]}}